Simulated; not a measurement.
{"formula": "Cu2Au8In", "space_group": "C2/m", "property": "optical response and colour of a metal", "method": {"name": "r²SCAN", "program": "dft", "known_error": "In our tests on 21 metals, its reflectance near 633 nm missed the measured one by 4 percentage points in the median, but by 19 to 28 in copper, TiN and AuAl₂, and in an earlier test by 38 in VN."}, "notes": ["The spectrum is that of independent particles, without local fields or spin–orbit coupling. The free electrons' damping isn't calculated, but taken as 0.1 eV. The transitions between bands are smeared by 0.1 eV, and their lifetimes, which would smooth peaks and dips, are left out.", "A reflectance is a flat surface's at normal incidence, and the colour is that of its mirror reflection in daylight. They and ε are means over polarisations. The film is free-standing and has that mean ε, and the sunlight is AM1.5G. The sphere is far smaller than the wavelength, and a value for a range is a mean over photon energy.", "r²SCAN puts the filled d bands of Au too high, so any transitions from them begin too low, in a true metal by some tenths of an eV.", "The lowest plasmon is taken as the first energy at which ε₁ rises through zero with an ε₂ under 2, or under 5 if that zero is sharp."], "values": {"unscreened_plasma_energy_of_free_electrons_eV": 7.44, "least_unscreened_plasma_energy_over_polarisations_eV": 7.23, "polarisation_of_plasmon_and_onset": "none, as they are those of the mean ε", "lowest_plasmon_eV": null, "interband_onset_eV": null, "reflectance_percent": {"450 nm": 51, "550 nm": 62, "633 nm": 78, "650 nm": 81}, "permittivity_at_633_nm": {"ε1": -11, "ε2": 5.9}, "interband_ε2": {"0.5 eV": 101, "0.75 eV": 35, "1 eV": 17, "1.25 eV": 11, "1.5 eV": 6.0, "2 eV": 5.4, "3 eV": 8.4, "5 eV": 4.8}, "plasmonic_quality_−ε1/ε2_at_633_nm": 1.9, "colour_CIELAB": {"L*": 84, "a*": 7, "b*": 12, "C*": 14}, "sunlight_absorbed_by_an_opaque_piece_percent": 22, "daylight_through_a_10_nm_film_percent": 45, "width_of_hyperbolic_range_eV": 0.0, "absorption_of_a_small_sphere_in_water_um2_per_um3": {"400 to 700 nm": 27, "700 to 1350 nm": 1.5}, "mean_interband_ε2_from_800_to_2500_nm": 27}, "structure": {"cell": {"a": 14.368, "b": 4.139, "c": 6.573, "beta": 108.61}, "sites": [["Cu", "4i", 0.2771, 0, 0.3564], ["Au", "4i", 0.1051, 0, 0.4647], ["Au", "4i", 0.1816, 0, 0.9239], ["Au", "4i", 0.35, 0, 0.7858], ["Au", "4i", 0.4534, 0, 0.2759], ["In", "2a", 0, 0, 0]], "relaxed_in": "r²SCAN", "starting_structure": "a calculated one from the Alexandria database"}, "ground_state": {"method": "r²SCAN", "program": "dft", "energy_above_hull_meV_per_atom": 13, "magnetic_order": "none"}, "notes_on_the_results": {"notes": ["The free electrons' plasma energy is 7.44 eV (7.6 along b, 7.5 at 21° from a and 7.2 at 40° from c). The mean ε₁ first rises through zero at 5.40 eV, but with an ε₂ of 4.6 that is too damped to count as a plasmon. With such a loss a zero counts only if its width is under a fifth of its energy, and this one's width is more than that energy. The mean ε has no plasmon up to 23 eV.", "Up to 8 eV, the mean ε₂ of the transitions between bands has a local peak of 8.5 at 2.8 eV. It is already over 1 at 0.3 eV, the lowest energy that is looked at, so no onset is given.", "The absorption of a small sphere of it in water has no strong, clear peak between 0.5 and 5 eV, but rises to 79 μm² per μm³ by 5 eV. The sphere's plasmon needs ε₁ near −3.5 and a small ε₂.", "From 7.02 eV to 7.88 eV, ε₁ is negative for one polarisation and positive for another, and that is the widest of several such stretches. But to count as hyperbolic it has to be larger in size than ε₂ in both, and no such range is 0.05 eV wide. Within that stretch it comes nearest at 7.25 eV, where ε is −0.09 + 4.3i at 19° from c and 0.09 + 4.1i at 38° from a."]}, "run_times": {"this_property": ["r²SCAN single point with independent-particle optics (11 atoms, 384 k-points, 160 bands, k·p interpolation between the k-points): 62 s on 16 vCPUs (AMD EPYC)."]}}